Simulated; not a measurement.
{"formula": "YTeF", "space_group": "P4/nmm", "property": "orbital make-up of the electronic states", "method": {"name": "r²SCAN, with Löwdin's projections of the states", "program": "our DFT code", "known_error": "In our tests on 61 crystals, our DFT code and VASP agreed within 0.05 eV on a centre and 1 point on a share nine times in ten, but another choice of orbitals often changes a share by 10 to 60% of itself, and typically moves a centre by 0.1 eV, or by 0.3 for an early metal's d and 0.7 for a metal's p."}, "notes": ["Our DFT code projects the states on free atoms' orbitals, made orthogonal by Löwdin's method, and our own script averages over energy, so counts and shares are approximate.", "A shell's centre is the mean energy of the middle 80% of its filled states, over all its element's atoms, and its marks are the means around their 10% and 90% points. Its count includes its share of the bonds, so a formally empty shell has one too.", "What a shell has below the lowest energy that is counted, as in the 2s bands of N, O and F, is left out, so its count can be short.", "Energies are from the valence-band top, and states are counted down to −12 eV, or −17 for Te 5s. A shell may have gaps between its marks, so its centre is a mean and needn't be a level. Weight in a distant band can pull a mark far out, and the centre too.", "The shares of the highest filled and the lowest empty state are means over any states that are degenerate with them. Those within 0.3 eV can differ, since a flatter band nearby can outweigh that state.", "The rest of the states lies in shells that aren't named, such as most elements' outer s, or in no orbital, as between the atoms. Most metals' empty p shells aren't projected on, so their neighbours' counts and shares take in part of that weight.", "The d shell of Y is wide enough to take in part of the neighbours' states, so its weight in the filled states can be too high.", "These states are calculated without spin–orbit coupling, which would split Te 5p.", "The remaining notes are on the crystal's structure and ground state.", "The gap in r²SCAN is typically 20 to 30% too narrow, by our tests.", "With spin–orbit coupling a gap in r²SCAN is usually too narrow, so it needn't be nearer the real one than the gap without."], "caution": "The crystal's structure or ground state is in some doubt; see the notes after the results.", "structure": {"origin_choice": 2, "cell": {"a": 3.892, "c": 9.146}, "sites": [["Y", "2c", 0.25, 0.25, 0.1624], ["Te", "2c", 0.25, 0.25, 0.6824], ["F", "2a", 0.75, 0.25, 0]], "relaxed_in": "r²SCAN", "starting_structure": "a calculated one from the Alexandria database"}, "values": {"filled_shells": {"Y 4d": {"electrons_per_atom": 1.6, "centre_eV": -3.49, "lower_mark_eV": -9.2, "upper_mark_eV": -0.6}, "Te 5s": {"electrons_per_atom": 1.7, "centre_eV": -10.17, "lower_mark_eV": -10.6, "upper_mark_eV": -8.1}, "Te 5p": {"electrons_per_atom": 4.6, "centre_eV": -1.63, "lower_mark_eV": -3.0, "upper_mark_eV": -0.6}, "F 2p": {"electrons_per_atom": 5.6, "centre_eV": -7.16, "lower_mark_eV": -7.9, "upper_mark_eV": -6.3}}, "shares_within_0.3_eV_of_the_valence_band_top_percent": {"Te 5p": 75, "Y 4d": 21, "F 2p": 1, "the rest": 2}, "shares_within_0.3_eV_of_the_conduction_band_bottom_percent": {"Y 4d": 87, "Te 5p": 4, "the rest": 9}, "shares_of_the_highest_filled_state_percent": {"Te 5p": 79, "Y 4d": 18, "F 2p": 1, "the rest": 2}, "shares_of_the_lowest_empty_state_percent": {"Y 4d": 90, "the rest": 10}}, "ground_state": {"method": "r²SCAN", "program": "our DFT code", "energy_above_hull_meV_per_atom": 98, "magnetic_order": "none"}, "notes_on_the_results": {"notes": ["The remaining notes are on the crystal's structure and ground state.", "The crystal's relaxation moved far from the starting structure.", "Another structure of this formula, one built by analogy in space group P2_1/m, lies 49 meV per atom below the crystal."]}, "run_times": {"this_property": ["Our DFT code, r²SCAN single point with density of states (6 atoms, 147 k-points, 1,176-point k-mesh for the density of states): 16 s on 4 vCPUs (AMD EPYC)."]}}